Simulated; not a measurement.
{"formula": "La6CuIn2", "space_group": "P-62m", "property": "magnetic moments under pressure", "method": {"name": "r²SCAN, from cells of slightly less and more volume with the shape and atoms relaxed, at 0 K", "program": "dft", "known_error": "In our tests of r²SCAN on three strongly magnetic metals, the net moment's fall with pressure was within 12% of the measured one in two of them, but three times too small in YFe₂, and in 29 crystals whose d ln m/d ln V was 1 or more, another meta-GGA found no magnetic order in half, and typically differed by a factor of two in the rest."}, "notes": ["The remaining notes are on the crystal's structure and ground state.", "r²SCAN can give a metal moments that are too large, or that the real one lacks, and can choose the wrong order."], "caution": "The crystal's structure or ground state is in some doubt; see the notes after the results.", "structure": {"cell": {"a": 9.199, "c": 3.935}, "sites": [["La", "3f", 0.4041, 0, 0], ["La", "3g", 0.7549, 0, 0.5], ["Cu", "1a", 0, 0, 0], ["In", "2d", "1/3", "2/3", 0.5]], "relaxed_in": "r²SCAN", "starting_structure": "a calculated one from the Alexandria database"}, "values": {"log_moment_slope_with_log_volume": 3.72, "hydrostatic_bulk_modulus_GPa": 34.7}, "ground_state": {"method": "r²SCAN", "program": "dft", "energy_above_hull_meV_per_atom": 38, "magnetic_order": "antiferromagnetic", "kind_of_order_is_decided_in_this_method": false}, "notes_on_the_results": {"notes": ["With 2% less and more volume (steps of 0.02 in ln V), and the shape and atoms relaxed, in the same magnetic order, the pressure changes by +0.72 and −0.66 GPa, which is a bulk modulus of 34.7 GPa. Each 1% of volume changes a by 0.26% and c by 0.48%.", "The integral of the spin density's size, which is 0.27 μB per atom, changes by −6.41% when squeezed and by +8.47% when stretched, so d ln m/d ln V is 3.72.", "The remaining notes are on the crystal's structure and ground state.", "The magnetic order is undecided, since the lowest states are too close to rank with confidence.", "In its magnetic order, a distortion shifts atoms by up to 0.04 Å, which is averaged out in the structure that is given."]}, "run_times": {"this_property": ["r²SCAN relaxation in a fixed cell, 6 runs (18 atoms, 180 k-points, spin-polarised): from 3.1 min to 16 min (both of those: 4 steps) on 16 vCPUs, summing to 45 min."]}}